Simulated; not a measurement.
{"formula": "BaGdAuTe3", "space_group": "Cmcm", "property": "magnetic ordering temperature, exchange couplings and magnons", "method": {"name": "r²SCAN+rVV10 fit to collinear orders' energies, with a classical Monte Carlo", "program": "The DFT code and UppASD 6.0.2", "known_error": "Our tests had too few crystals with such spins to give its error."}, "notes": ["These values belong to the calculated collinear order, which may well not be the real one, and another order would have others.", "The couplings are from the energies of collinear orders, with the relaxed crystal held. 12 runs were made, in cells of up to 24 atoms. The k-meshes have 32 to 81 points.", "The Curie–Weiss temperature is much rougher than an ordering temperature, and can have the wrong sign where couplings compete.", "With the same couplings, quantum spins S would have mean-field and Curie–Weiss temperatures (S + 1)/S times as large as these classical ones.", "The model leaves out the spins' dipolar energy, which matters where they order at a few kelvin.", "The values leave out spin–orbit coupling.", "The remaining notes are on the crystal's structure and ground state.", "Without spin–orbit coupling, a narrow gap in r²SCAN+rVV10 of a compound of Sb, Te, Hg or Tl can be too wide as well as too narrow.", "With spin–orbit coupling a gap in r²SCAN+rVV10 is usually too narrow, so it needn't be nearer the real one than the gap without.", "r²SCAN+rVV10 can choose the wrong magnetic order, or give one to a crystal that really has none."], "caution": "Some of these results are doubtful; see the notes after them.", "values": {"neel_temperature_K": null}, "structure": {"cell": {"a": 4.47, "b": 14.958, "c": 11.448}, "sites": [["Ba", "4c", 0, 0.2431, 0.25], ["Gd", "4a", 0, 0, 0], ["Au", "4c", 0, 0.5352, 0.25], ["Te", "4c", 0, 0.9209, 0.25], ["Te", "8f", 0, 0.359, 0.5527]], "relaxed_in": "r²SCAN+rVV10", "starting_structure": "a calculated one from the Open Quantum Materials Database"}, "ground_state": {"method": "r²SCAN+rVV10", "program": "dft", "energy_above_hull_meV_per_atom": 0, "magnetic_order": "antiferromagnetic", "kind_of_order_is_decided_in_this_method": false}, "notes_on_the_results": {"notes": ["The fit is too poor for any of the figures below to be given as a value. Such a misfit comes from couplings of more than two spins, from orbitals that are filled differently in different orders, or from longer couplings than could be fitted.", "They are fitted to E = −Σ J e·e over pairs of unit vectors, so a positive J favours parallel spins. There are 4 couplings, out to 7.8 Å, which take in those of longer bonds. Of the couplings, 2 are too small to tell from none, and taken as none. The model lacks a coupling between spins two steps apart along a row of neighbours, at 8.9 Å, which no order in a merely doubled cell can show. The fit misses the energies by 0.03 meV per spin, where those energies span 0.40 meV per spin. The spins are Gd 7.0 μB, by the orders' net moments.", "The chief couplings in meV, each with the first atom's number of such neighbours and how their spins lie: Gd–Gd −0.08 (4 at 7.26 Å, opposed), −0.02 (4 at 7.81 Å, parallel).", "All of one atom's couplings add up to: Gd +0.24 meV. In such a sum each counts as positive where it favours this order. In the model, parallel spins lie 0.31 meV per spin above this order, with the structure held.", "Cooled in UppASD, the model ends in another collinear order, 0.07 meV per spin below this order. That gain is 38.3% of the cooled state's energy. In that state the Gd–Gd pairs at 7.81 Å that are parallel in this order have a mean cosine of −1.00.", "In a classical Monte Carlo (UppASD) the cooled state orders at 1.1 K, against 1.5 K in mean field. That state isn't the collinear order that was calculated. The Curie–Weiss temperature is −1.5 K for these classical spins.", "The remaining notes are on the crystal's structure and ground state.", "The magnetic order is undecided, since the lowest states are too close to rank with confidence.", "The gap depends on the order: in r²SCAN+rVV10 and on the same k-points, another state, with a net moment of 7.0 μB per formula unit, has a gap that is 0.20 eV narrower."]}, "run_times": {"this_property": ["r²SCAN+rVV10 single point, 12 runs (spin-polarised): from 9 s (12 atoms, 81 k-points) to 2.0 min (24 atoms, 32 k-points) on 16 vCPUs (Intel Xeon), summing to 7.3 min.", "UppASD, classical Heisenberg Monte Carlo temperature scan with the model's ground state (2 spins and 8 couplings per cell, supercells of some thousands of spins): 27 s on 16 vCPUs (AMD EPYC).", "Together these used 2.1 vCPU-hours."]}}